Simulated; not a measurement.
{"formula": "La4Ge3S12", "space_group": "R3c", "property": "dielectric response", "method": {"name": "r²SCAN perturbation theory, at 0 K", "program": "dft", "known_error": "In our tests against measurements, in r²SCAN, electronic permittivities of main-group and closed-shell compounds were typically 4% too high (65 crystals), and static ones from 20 to 40 were 16% off (20, mostly measured at room temperature)."}, "notes": ["The indices and the reflectance, at normal incidence, hold well below the gap and above the vibrations, and the polarisability is by Clausius and Mossotti's relation. A single permittivity is a mean over directions, and the single index and the reflectance follow from the mean electronic permittivity. The principal indices are listed lowest first, and the birefringence is their spread.", "Tensors have x along a and y in the plane of a and b, and a Born tensor is that of the atom at its site's listed position, with a row for each direction of the field. An element's sites are numbered in the structure's order.", "The listed frequencies are harmonic, at Γ and transverse, with each degenerate set given once. Stability away from Γ wasn't calculated.", "The static permittivity is for a cell that keeps its shape, so it leaves out any part from a piezoelectric strain.", "The remaining notes are on the crystal's structure and ground state.", "The gap in r²SCAN is typically 20 to 30% too narrow, by our tests."], "structure": {"cell": {"a": 19.599, "c": 8.142}, "sites": [["La", "6a", 0, 0, 0], ["La", "18b", 0.0032, 0.2311, 0.2056], ["Ge", "18b", 0.1462, 0.4667, 0.3222], ["S", "18b", 0.0633, 0.3946, 0.5182], ["S", "18b", 0.0857, 0.2011, 0.501], ["S", "18b", 0.1242, 0.0606, 0.7506], ["S", "18b", 0.1539, 0.3794, 0.1645]], "relaxed_in": "r²SCAN", "starting_structure": "a calculated one from the Materials Project"}, "values": {"static_permittivity": 22.6, "electronic_permittivity": 6.42, "ionic_permittivity": 16.2, "refractive_index": 2.53, "principal_refractive_indices": [2.531, 2.531, 2.54], "birefringence": 0.009, "reflectance_below_the_gap": 0.188, "electronic_polarisability_Å3_per_formula_unit": 69.4, "static_permittivity_tensor": [[25.0, 0, 0], [0, 25.0, 0], [0, 0, 17.9]], "electronic_permittivity_tensor": [[6.41, 0, 0], [0, 6.41, 0], [0, 0, 6.45]], "born_charges_e": [{"site": "La1", "mean": 4.01, "tensor": [[3.82, 0.25, 0], [-0.25, 3.82, 0], [0, 0, 4.39]]}, {"site": "La2", "mean": 4.32, "tensor": [[3.9, -0.54, -0.28], [0.01, 4.6, -0.23], [0.2, -0.5, 4.47]]}, {"site": "Ge", "mean": 3.03, "tensor": [[2.75, 0.67, -0.07], [0.39, 3.33, -0.17], [-0.18, -0.23, 3.01]]}, {"site": "S1", "mean": -2.28, "tensor": [[-2.2, -0.8, 0.33], [-0.93, -1.88, 0.04], [0.51, 0.05, -2.76]]}, {"site": "S2", "mean": -2.14, "tensor": [[-2.56, 0.04, -0.37], [0.01, -1.66, 0.04], [-0.34, -0.11, -2.19]]}, {"site": "S3", "mean": -2.27, "tensor": [[-2.75, -0.24, 0.43], [-0.07, -2.14, 0], [0.43, 0.01, -1.92]]}, {"site": "S4", "mean": -2.01, "tensor": [[-1.73, -0.22, -0.24], [-0.26, -2.22, -0.12], [-0.24, -0.1, -2.07]]}], "infrared_active_frequencies_cm-1": [22, 45, 56, 58, 69, 78, 81, 88, 91, 95, 97, 103, 111, 115, 116, 120, 121, 123, 133, 134, 135, 144, 159, 166, 169, 171, 178, 182, 189, 198, 200, 210, 215, 217, 224, 231, 233, 236, 242, 253, 262, 271, 280, 360, 366, 367, 369, 375, 379, 390, 396, 397, 408, 411, 412], "permittivity_that_each_adds": [7.26, 0.06, 1.15, 0.04, 0.17, 0.0, 0.06, 0.25, 0.0, 0.01, 1.1, 0.14, 0.24, 0.34, 0.22, 0.11, 0.88, 0.05, 0.04, 0.15, 0.05, 0.03, 0.03, 0.0, 0.21, 0.26, 0.17, 0.05, 0.08, 0.05, 0.04, 0.05, 0.01, 0.17, 0.06, 0.77, 0.71, 0.37, 0.0, 0.03, 0.01, 0.0, 0.09, 0.03, 0.14, 0.05, 0.08, 0.01, 0.06, 0.1, 0.11, 0.0, 0.03, 0.06, 0.01], "other_optical_frequencies_cm-1": [48, 59, 77, 94, 100, 128, 131, 153, 179, 180, 203, 219, 238, 255, 262, 365, 372, 392, 416], "highest_polar_longitudinal_frequency_cm-1": 422}, "ground_state": {"method": "r²SCAN", "program": "dft", "energy_above_hull_meV_per_atom": 0, "magnetic_order": "none"}, "notes_on_the_results": {"notes": ["Of the 16.2 that the ions add to the mean permittivity, 7.26 comes from the vibration at 22 cm⁻¹ (kinetic energy 72% La and 22% S). The polar vibrations' mean frequency, weighted by what each adds and taken over inverse squares, is 32 cm⁻¹.", "The lowest optical vibration's kinetic energy is 72% La and 22% S, and the highest one's 68% S and 32% Ge."]}, "run_times": {"this_property": ["r²SCAN DFPT Γ-point phonons, permittivity and Born charges with their ground state (38 atoms, 20 k-points, further k-points of its own for the field's response): 3.9 min on 16 vCPUs (AMD EPYC).", "r²SCAN DFPT Γ-point phonons with their ground state (38 atoms, 112 k-points): 14 min on 16 vCPUs (AMD EPYC).", "Together these used 4.9 vCPU-hours."]}}